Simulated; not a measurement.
{"formula": "TlMgScCl6", "space_group": "P-31c", "property": "relaxed structure and formation energy", "method": {"name": "r²SCAN+rVV10", "program": "our DFT code"}, "notes": ["A learned potential took the relaxation's first steps, and DFT finished it. No distortion of lower symmetry was looked for, except any that an order of spins or orbitals brings, so the crystal may be unstable against one.", "The values with spin–orbit coupling rest on a further run, with no atom moved. All the others leave it out. In our tests on six compounds, our DFT code and VASP differed by 0.01 eV per atom on average in the coupling's effect on the formation energy.", "The hull is built from a list of measured and predicted phases of these elements, in the same method. Most of those were relaxed by a learned potential and then loosely by DFT, which in a few left the potential's cell as it was.", "In our tests the cohesive energies of 22 transition metals missed by 0.4 eV per atom on average, and a compound carries its elements' errors in proportion.", "Without spin–orbit coupling, which lowers free atoms of Tl, Pb, Bi and Po, the cohesive energy is too high.", "Our list of phases has no other structure of this formula, so none was compared.", "The gap of a halide in r²SCAN+rVV10 is typically 25 to 35% too narrow, by our tests."], "structure": {"cell": {"a": 6.491, "c": 13.744}, "sites": [["Tl", "2b", 0, 0, 0], ["Mg", "2c", "1/3", "2/3", 0.25], ["Sc", "2d", "2/3", "1/3", 0.25], ["Cl", "12i", 0.0008, 0.3747, 0.6459]], "relaxed_in": "r²SCAN+rVV10", "before_relaxation": {"source": "a calculated one from the Alexandria database", "space_group": "P-31c", "cell": {"a": 6.584, "c": 14.212}, "sites": [["Tl", "2b", 0, 0, 0], ["Mg", "2c", "1/3", "2/3", 0.25], ["Sc", "2d", "2/3", "1/3", 0.25], ["Cl", "12i", 0.0019, 0.3762, 0.6491]]}}, "values": {"formation_energy_eV_per_atom": -2.13, "energy_above_hull_meV_per_atom": 16, "cohesive_energy_eV_per_atom": 3.94, "band_gap_eV": 3.6, "gap_is_direct": false, "least_direct_gap_eV": 3.68, "density_g_per_cm3": 3.22, "volume_Å3_per_atom": 27.86, "magnetic_order": "none", "formation_energy_with_spin_orbit_eV_per_atom": -2.108, "band_gap_with_spin_orbit_eV": 3.57, "least_direct_gap_with_spin_orbit_eV": 3.67, "dimensions_of_bonding": 3, "is_polar": false, "nearest_neighbours_Å": {"Sc–Cl": 2.49, "Mg–Cl": 2.5, "Tl–Cl": 3.15}, "neighbours": {"Tl": "6 Cl at 3.15 Å [TlCl₆ octahedron, angles 84 to 96°]", "Mg": "6 Cl at 2.50 Å [MgCl₆ octahedron, angles 82 to 98°]", "Sc": "6 Cl at 2.49 Å [ScCl₆ octahedron, angles 83 to 98°]", "Cl": "1 Sc at 2.49 Å, 1 Mg at 2.50 Å and 1 Tl at 3.15 Å"}, "shortest_distances_of_other_pairs_Å": {"Mg–Sc": 3.75}, "lowest_mixture_of_other_formulas": [{"formula": "Tl3ScCl6", "space_group": "P4_2/m", "share_of_atoms": 0.37, "formation_energy_eV_per_atom": -1.779, "structure_is_by_analogy": true}, {"formula": "MgCl2", "space_group": "R-3m", "share_of_atoms": 0.333, "formation_energy_eV_per_atom": -2.229, "structure_is_from": "the Materials Project"}, {"formula": "ScCl3", "space_group": "R-3", "share_of_atoms": 0.296, "formation_energy_eV_per_atom": -2.51, "structure_is_from": "the Materials Project"}], "energy_above_that_mixture_meV_per_atom": 16}, "notes_on_the_results": {"notes": ["Through its 6 Cl, Tl shares corners with 6 Mg and 6 Sc. Through its 6 Cl, Mg shares edges with 3 Sc, and corners with 6 Tl. Through its 6 Cl, Sc shares edges with 3 Mg, and corners with 6 Tl.", "The formation energy is relative to hcp Tl, hcp Mg, hcp Sc (ferromagnetic in r²SCAN+rVV10, unlike the real metal; the moments lower that metal by about 40 meV per Sc atom) and Cl₂ molecules.", "The relaxed crystal is itself among the listed phases, one from Alexandria.", "No moments survive from a start with parallel spins.", "The band gap is indirect, from Γ to M. The least direct gap lies at Γ."], "on_the_method": {"known_error": "On compounds with a large volume per atom in our tests, it missed measured formation enthalpies by 0.06 eV per atom and volumes by 1.7% on average. Its competing phases and elements may have used any of our builds. Put on one zero, their energies agreed within 0.13 meV per atom in nine of ten, but about one magnetic run in fifty ended in another state."}}, "run_times": {"relaxation_and_ground_state": ["The learned potential PET-MAD, first guess at the structure, which DFT may not use (18 atoms): 16 s on 4 vCPUs (AMD EPYC).", "Our DFT code, r²SCAN+rVV10 single point, 2 runs (18 atoms): 8 s (18 k-points) and 14 s (32 k-points, spin-polarised) on 4 vCPUs (AMD EPYC).", "Our DFT code, r²SCAN+rVV10 relaxation, 2 runs (18 atoms): 8 s (108 k-points, 2 steps) and 16 s (32 k-points, 7 steps) on 16 vCPUs (Intel Xeon).", "Our DFT code, r²SCAN+rVV10 single point with band energies, 2 runs (18 atoms, 32 k-points): 8 s (bands at 21 k-points) and 14 s (bands at 38 k-points) on 16 vCPUs (Intel Xeon).", "Our DFT code, r²SCAN+rVV10+SOC single point with band energies (18 atoms, 18 k-points, bands at 10 k-points): 12 s on 16 vCPUs (Intel Xeon).", "Together these used 18 vCPU-minutes."]}}